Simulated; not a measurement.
{"formula": "Ca6CuAg2", "space_group": "Immm", "property": "relaxed structure and formation energy", "method": {"name": "r²SCAN", "program": "dft", "known_error": "On alloys and other crystals with few anions or none in our tests, it missed measured formation enthalpies by 0.05 eV per atom and volumes by 1.5% on average. Its competing phases and elements may have used any of our builds. Put on one zero, their energies agreed within 0.13 meV per atom in nine of ten, but about one magnetic run in fifty ended in another state."}, "notes": ["The hull is built from a list of measured and predicted phases of these elements, in the same method. Most of those were relaxed by a learned potential and then loosely by DFT, which in a few left the potential's cell as it was.", "In our tests the cohesive energies of 22 transition metals missed by 0.4 eV per atom on average, and a compound carries its elements' errors in proportion.", "The states at the Fermi level are averaged over about 0.1 eV.", "A label such as Ca1 counts that element's sites, in the structure's order.", "The formation energy is relative to fcc Ca, fcc Cu and fcc Ag.", "Our list of phases has no other structure of this formula, so none was compared."], "structure": {"cell": {"a": 9.96, "b": 10.186, "c": 10.862}, "sites": [["Ca", "8l", 0, 0.1881, 0.2464], ["Ca", "8m", 0.3003, 0, 0.3339], ["Ca", "8n", 0.2717, 0.1745, 0], ["Cu", "2a", 0, 0, 0], ["Cu", "2c", 0.5, 0.5, 0], ["Ag", "4g", 0, 0.3406, 0], ["Ag", "4j", 0.5, 0, 0.127]], "relaxed_in": "r²SCAN", "before_relaxation": {"source": "a calculated one from the Alexandria database", "space_group": "Immm", "cell": {"a": 10.028, "b": 10.161, "c": 10.926}, "sites": [["Ca", "8l", 0, 0.189, 0.2476], ["Ca", "8m", 0.2985, 0, 0.3336], ["Ca", "8n", 0.2714, 0.1755, 0], ["Cu", "2a", 0, 0, 0], ["Cu", "2c", 0.5, 0.5, 0], ["Ag", "4g", 0, 0.3395, 0], ["Ag", "4j", 0.5, 0, 0.1283]]}}, "values": {"formation_energy_eV_per_atom": -0.104, "energy_above_hull_meV_per_atom": 78, "cohesive_energy_eV_per_atom": 2.56, "band_gap_eV": 0.0, "states_at_fermi_level_per_eV_per_atom": 0.82, "unenhanced_sommerfeld_coefficient_mJ_per_K2_per_mol_of_atoms": 1.93, "density_g_per_cm3": 3.13, "volume_Å3_per_atom": 30.61, "magnetic_order": "none", "dimensions_of_bonding": 3, "is_polar": false, "nearest_neighbours_Å": {"Ag–Ag": 2.76, "Ca–Ag": 3.0, "Ca–Cu": 3.24}, "neighbours": {"Ca1": "2 Ag at 3.09 and 3.46 Å, 2 Cu at 3.29 and 3.35 Å and 9 Ca at 3.68 to 3.85 Å", "Ca2": "3 Ag (1 at 3.00 and 2 at 3.14 Å), 1 Cu at 3.49 Å and 10 Ca at 3.61 to 4.05 Å", "Ca3": "3 Ag (1 at 3.19 and 2 at 3.20 Å), 1 Cu at 3.24 Å and 9 Ca at 3.55 to 4.05 Å [1 more Cu at 4.02 Å]", "Cu1": "8 Ca (4 at 3.24 and 4 at 3.29 Å) and 2 Ag at 3.47 Å", "Cu2": "8 Ca (4 at 3.35 and 4 at 3.49 Å)", "Ag1": "8 Ca (2 at 3.09, 4 at 3.14 and 2 at 3.19 Å), 1 Ag at 3.25 Å and 1 Cu at 3.47 Å", "Ag2": "1 Ag at 2.76 Å and 8 Ca (2 at 3.00, 4 at 3.20 and 2 at 3.46 Å)"}, "lowest_mixture_of_other_formulas": [{"formula": "Ca5Ag3", "space_group": "I4/mcm", "share_of_atoms": 0.444, "formation_energy_eV_per_atom": -0.257, "structure_is_from": "the Materials Project"}, {"formula": "Ca2Cu", "space_group": "Pnma", "share_of_atoms": 0.333, "formation_energy_eV_per_atom": -0.084, "structure_is_from": "the Materials Project"}, {"formula": "Ca3Ag", "space_group": "Pnma", "share_of_atoms": 0.222, "formation_energy_eV_per_atom": -0.178, "structure_is_by_analogy": true}], "energy_above_that_mixture_meV_per_atom": 78}, "notes_on_the_results": {"notes": ["DFT reaches this structure both by itself and after a learned potential has taken the relaxation's first steps. No distortion of lower symmetry was looked for, except any that an order of spins or orbitals brings, so the crystal may be unstable against one.", "No lower state came from starting with parallel spins."]}, "run_times": {"relaxation_and_ground_state": ["The learned potential PET-MAD, first guess at the structure, which DFT may not use (18 atoms): 28 s on 4 vCPUs (AMD EPYC).", "r²SCAN single point, 3 runs (18 atoms): from 45 s (72 k-points, light settings) to 1.7 min (3×3×3 k-mesh, spin-polarised) on 4 vCPUs (Intel Xeon), summing to 3.8 min.", "r²SCAN single point, 3 runs (18 atoms): from 23 s (192 k-points) to 52 s (72 k-points, spin-polarised, light settings) on 16 vCPUs (Intel Xeon), summing to 1.7 min.", "r²SCAN relaxation, 2 runs (18 atoms): 12 s (3×3×3 k-mesh, 3 steps) and 34 s (72 k-points, 7 steps) on 16 vCPUs (Intel Xeon).", "r²SCAN single point with band energies (18 atoms, 96 k-points, bands at 90 k-points): 45 s on 16 vCPUs (Intel Xeon).", "Together these used 68 vCPU-minutes."]}}